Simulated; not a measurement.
{"formula": "MnCo2Zn", "space_group": "Imm2", "property": "electric field gradients and quadrupole couplings", "method": {"name": "r²SCAN", "program": "dft", "known_error": "In our tests on 74 crystals, none a known magnet or with a U, 83 quadrupole couplings lay typically 10% from the measured ones, but small ones can be far off, and in four salts with nearly degenerate d orbitals Fe's Mössbauer splittings were mostly 1.6 to 3 times too large."}, "notes": ["The gradients are for atoms at rest. Vzz is the tensor's principal value of largest size. A coupling is the size of eQVzz/h, for the isotope's tabulated quadrupole moment Q (Stone, IAEA, INDC(NDS)-0833, 2021). A site's number counts its element's sites in the structure's order.", "The gradients are those of the magnetic state, whose order, uneven filling of the orbitals or slight distortion can give a site a gradient or an asymmetry that the structure's symmetry forbids. Where it makes a site's atoms differ, the largest is given. An NQR line leaves out the hyperfine field of that order, which would split it.", "The remaining notes are on the crystal's structure and ground state.", "r²SCAN puts the magnetic metals Cr, Fe and Co too low in energy beside many of their compounds, so one that has been made can seem unstable, most of all where that element is among its competing phases.", "r²SCAN can give a metal moments that are too large, or that the real one lacks, and can choose the wrong order."], "caution": "Some of these results are doubtful; see the notes after them.", "values": {"sites": {"Mn": {"Vzz_1e21_V_per_m2": 2.46, "asymmetry": 0.0, "isotope": "55Mn", "quadrupole_coupling_size_MHz": 19.7, "highest_NQR_line_MHz": 5.9}, "Co1": {"Vzz_1e21_V_per_m2": 2.23, "asymmetry": 0.1, "Vzz_axis": "along c", "isotope": "59Co", "quadrupole_coupling_size_MHz": 22.7, "highest_NQR_line_MHz": 4.86}, "Co2": {"Vzz_1e21_V_per_m2": -5.6, "asymmetry": 0.67, "Vzz_axis": "along c", "isotope": "59Co", "quadrupole_coupling_size_MHz": 56.8, "highest_NQR_line_MHz": 11.6}, "Zn": {"Vzz_1e21_V_per_m2": 2.95, "asymmetry": 0.22, "isotope": "67Zn", "quadrupole_coupling_size_MHz": 8.69, "highest_NQR_line_MHz": 2.58}}}, "structure": {"cell": {"a": 3.017, "b": 4.065, "c": 7.985}, "sites": [["Mn", "2a", 0, 0, 0], ["Co", "2a", 0, 0, 0.4817], ["Co", "2b", 0, 0.5, 0.7535], ["Zn", "2b", 0, 0.5, 0.2315]], "relaxed_in": "r²SCAN", "starting_structure": "a calculated one from the Alexandria database"}, "ground_state": {"method": "r²SCAN", "program": "dft", "energy_above_hull_meV_per_atom": 41, "magnetic_order": "ferromagnetic"}, "notes_on_the_results": {"notes": ["By Löwdin's projections, Co1's d orbitals hold 7.86 electrons, and dxy + dx²−y² − (dxz + dyz)/2 − dz² is +0.04, with z along the axis of Vzz; Co2's d orbitals hold 7.82 electrons, and dxy + dx²−y² − (dxz + dyz)/2 − dz² is −0.08, with z along the axis of Vzz. These counts move charge from anions to cations, so they compare only between sites with like neighbours, and to about 0.03 electron. A positive imbalance makes Vzz more positive, but uneven p orbitals, which aren't counted, often outweigh it.", "At Mn and Zn, a coarser mesh of k-points may change the gradient by up to a quarter, or by 0.04 × 10²¹ V/m² where it is small."]}, "run_times": {"this_property": ["r²SCAN single point with electric field gradients, 2 runs (4 atoms, spin-polarised): 96 s (8,192 k-points) and 5.5 min (21,296 k-points) on 16 vCPUs (Intel Xeon).", "r²SCAN single point (4 atoms, 4,320 k-points, spin-polarised): 68 s on 16 vCPUs (Intel Xeon).", "Together these used 2.2 vCPU-hours."]}}